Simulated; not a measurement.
{"formula": "C12H6F6N2O", "space_group": "C2/c", "property": "relaxed structure and formation energy", "method": {"name": "r²SCAN+rVV10", "program": "dft", "known_error": "On molecular and organic crystals with hydrogen in our tests, none with a Hubbard U, it put 14 formation energies 0.1 eV per atom below their measured enthalpies, and made volumes 5% too small, on average. Its competing phases and elements may have used any of our builds. Put on one zero, their energies agreed within 0.13 meV per atom in nine of ten, but about one magnetic run in fifty ended in another state."}, "notes": ["The hull is built from a list of measured and predicted phases of these elements, in the same method. Most of those were relaxed by a learned potential and then loosely by DFT, which in a few left the potential's cell as it was.", "The formation energy leaves out zero-point energy, which matters with so much hydrogen.", "The cohesive energy is relative to free atoms, and not to free molecules.", "An organic compound can lie far above the hull and still keep, since its bonds change only over high barriers.", "The groups are judged by their atoms' distances, and leave out bonds to metals.", "A label such as C1 counts that element's sites, in the structure's order.", "The formation energy is relative to graphite, H₂ molecules, O₂ molecules, N₂ molecules and F₂ molecules.", "Our list of phases has no other structure of this formula, so none was compared.", "In a crystal of molecules, the gap in r²SCAN+rVV10 was typically 35 to 45% narrower than by G₀W₀ in our tests."], "values": {"formation_energy_eV_per_atom": -0.573, "energy_above_hull_meV_per_atom": 268, "cohesive_energy_eV_per_atom": 5.18, "band_gap_eV": 3.72, "gap_is_direct": false, "least_direct_gap_eV": 3.75, "density_g_per_cm3": 1.81, "volume_Å3_per_atom": 10.47, "magnetic_order": "none", "covalent_groups_of_non_metals_per_formula_unit": {"C12H6F6N2O": 1}, "dimensions_of_bonding": 0, "is_polar": false, "nearest_neighbours_Å": {"C–H": 1.08, "C–N": 1.32, "C–F": 1.34, "C–O": 1.37}, "neighbours": {"C1": "3 F (1 at 1.34 and 2 at 1.35 Å) and 1 C at 1.50 Å", "C2": "1 N at 1.32 Å, 1 O at 1.37 Å and 1 C at 1.39 Å", "C3": "1 N at 1.33 Å and 2 C at 1.38 and 1.50 Å", "C4, C5 and C6": "1 H at 1.08 Å and 2 C at 1.38 to 1.39 Å (C–C–C 117 to 120°)", "H1, H2 and H3": "1 C at 1.08 Å", "O": "2 C at 1.37 Å (118° apart)", "N": "2 C at 1.32 and 1.33 Å (117° apart)", "F1, F2 and F3": "1 C at 1.34 to 1.35 Å"}, "lowest_mixture_of_other_formulas": [{"formula": "C", "share_of_atoms": 0.402}, {"formula": "NH4(HF)3F", "space_group": "R3c", "share_of_atoms": 0.381, "formation_energy_eV_per_atom": -1.365, "structure_is_from": "the Materials Project"}, {"formula": "CF4", "space_group": "C2/c", "share_of_atoms": 0.119, "formation_energy_eV_per_atom": -2.036, "structure_is_from": "the Materials Project"}, {"formula": "CO2", "space_group": "Pa-3", "share_of_atoms": 0.056, "formation_energy_eV_per_atom": -1.384, "structure_is_from": "the Materials Project"}, {"formula": "N2", "space_group": "P4_2/mnm", "share_of_atoms": 0.042, "formation_energy_eV_per_atom": -0.047, "structure_is_from": "the Materials Project"}], "energy_above_that_mixture_meV_per_atom": 268}, "structure": {"cell": {"a": 10.681, "b": 11.455, "c": 10.058, "beta": 113.3}, "sites": [["C", "8f", 0.0059, 0.1896, 0.0482], ["C", "8f", 0.0696, 0.4433, 0.8744], ["C", "8f", 0.0799, 0.294, 0.0246], ["C", "8f", 0.1934, 0.4891, 0.9694], ["C", "8f", 0.2047, 0.3289, 0.1273], ["C", "8f", 0.2385, 0.0699, 0.9021], ["H", "8f", 0.1413, 0.0383, 0.8257], ["H", "8f", 0.233, 0.4323, 0.441], ["H", "8f", 0.2563, 0.2789, 0.2251], ["O", "4e", 0, 0.4954, 0.25], ["N", "8f", 0.0117, 0.3493, 0.9], ["F", "8f", 0.0413, 0.1193, 0.5687], ["F", "8f", 0.085, 0.1244, 0.1607], ["F", "8f", 0.1041, 0.2224, 0.4261]], "relaxed_in": "r²SCAN+rVV10", "before_relaxation": {"source": "a measured one from the Crystallography Open Database", "space_group": "C2/c", "cell": {"a": 10.98, "b": 11.66, "c": 10.279, "beta": 114.43}, "sites": [["C", "8f", 0.0061, 0.1922, 0.0436], ["C", "8f", 0.0684, 0.4407, 0.8746], ["C", "8f", 0.0781, 0.2948, 0.0223], ["C", "8f", 0.1897, 0.4855, 0.9696], ["C", "8f", 0.2002, 0.3294, 0.1246], ["C", "8f", 0.2444, 0.0718, 0.9035], ["H", "8f", 0.163, 0.0444, 0.8368], ["H", "8f", 0.2251, 0.4483, 0.4483], ["H", "8f", 0.2436, 0.2883, 0.2089], ["O", "4e", 0, 0.4983, 0.25], ["N", "8f", 0.0105, 0.3489, 0.8975], ["F", "8f", 0.0363, 0.1208, 0.5688], ["F", "8f", 0.0823, 0.1299, 0.1581], ["F", "8f", 0.103, 0.2224, 0.437]]}}, "measured": ["Measured at 100 K: a = 10.980 Å, b = 11.660 Å, c = 10.279 Å and β = 114.43° (Liao et al., Organic & biomolecular chemistry, 2020; COD 7157314). The relaxed volume is 5.7% smaller. In the measured cell, the relaxed fractional coordinates put every atom but H within 0.12 Å of its measured place, and every H within 0.24 Å. A measured place of H is often rough, above all where it was found with X-rays, which hardly see H and put it too near the atom that it is bonded to."], "notes_on_the_results": {"notes": ["DFT reaches this structure both by itself and after a learned potential has taken the relaxation's first steps. No distortion of lower symmetry was looked for, except any that an order of spins or orbitals brings, so the crystal may be unstable against one.", "Its volume ends 6% smaller than in the measured structure from which it began. The calculation leaves out thermal and zero-point expansion.", "The strongest bonds, judged by their lengths, form separate C₁₂H₆ON₂F₆ groups, and the shortest contact between those is H–F at 2.41 Å. Between atoms other than H it is F–F at 2.83 Å.", "No moments survive from a start with parallel spins.", "The band gap is indirect, from Γ to a point near k = (0.4, 0, 0.12). At their nearest, the two edges' k-points lie 0.30 Å⁻¹ apart. The least direct gap lies at a point near k = (0.29, 0.04, 0.07). Here k is in the reciprocal axes of the conventional cell."]}, "run_times": {"relaxation_and_ground_state": ["The learned potential PET-MAD, first guess at the structure, which DFT may not use (54 atoms): 23 s on 4 vCPUs (Intel Xeon).", "r²SCAN+rVV10 single point, 2 runs (54 atoms, 18 k-points, spin-polarised): 12 to 13 s each on 16 vCPUs (AMD EPYC).", "r²SCAN+rVV10 relaxation, 4 runs (54 atoms): from 13 s (12 k-points, 9 steps) to 30 s (18 k-points, 14 steps) on 16 vCPUs, summing to 76 s.", "r²SCAN+rVV10 single point with band energies, 3 runs (54 atoms, 18 k-points): from 13 s (bands at 32 k-points) to 16 s (bands at 48 k-points) on 16 vCPUs (AMD EPYC), summing to 42 s.", "Together these used 40 vCPU-minutes."]}}